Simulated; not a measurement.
{"material": "amorphous TiO₂", "defect": "Re in place of Ti", "method": "These results are calculated by density functional theory, in the hybrid HSE06 unless a key names another functional. The film is modelled by 6 periodic cells, with no surface, which were chosen from 8 for a low energy and a wide gap. First the learned potential PET-MAD-S 1.6 quenched them from the melt at about 50 K/ps, with springs to keep hot anions from pairing. r²SCAN then aged each by keeping whichever of over 100 local disturbances lowered it, and r²SCAN+rVV10 relaxed it to zero stress. Plain r²SCAN then relaxed its atoms once more. Each site is a random Ti atom of a cell. The film only relaxes about the defect, and isn't melted or annealed with it, so an impurity that was there during growth may be bonded otherwise. Our plane-wave PAW DFT code relaxed each charge at fixed volume and spin, first in r²SCAN (500 eV) from distorted starts and from the neighbouring charges' structures, and then in HSE06 (450 eV) from the best of those, at Γ. Spin–orbit coupling and zero-point motion are left out. Charged cells have Kumagai and Oba's correction, and vertical levels that of Gake et al., both in our own code, with the film's dielectric constants from perturbation theory in r²SCAN, at Γ in one to three of its cells.", "known_error": "In our tests, mostly on vacancies, H and main-group guests in oxides and nitrides, a site's thermodynamic level in HSE06 moved by 0.05 eV in VASP at the same structures (root mean square), by 0.2 in a cell four times as large, and by 0.2 with 60% more starts, which moved a mean of six sites by 0.1. Most hardly moved, and a few by 1 eV or more. Those starts moved HSE06's vertical levels by 0.4 eV, and formation energies in both HSE06 and r²SCAN by 0.2, apart from two sites in Si₃N₄. Where we compared them, HSE06's gaps of such cells lay from about 1.5 eV under measured ones (SiO₂ and AlN) to about 1 over (Nb₂O₅), so whether a level near an edge is in a real film's gap isn't settled.", "check_against_measurements": "In HSE06, eleven vertical levels in amorphous oxides were 0.9 eV from measured absorption, photoemission and detrapping energies (root mean square), which misses our bar of 0.6, though an absorption also has the attraction that these leave out. The error in a change was 1.2 eV, against 2.1 for predicting none. HSE06's thermodynamic levels in two silicate glasses failed against redox potentials in melts: under 80% of pairs were in order, and changes were worse than predicting none. A melt compensates each charge and these cells don't, and the errors follow the defect's charge, by about 1 eV for each unit.", "definitions": "A level is the Fermi level at which two relaxed charges are equal in energy, whatever barrier lies between them. A vertical level keeps the atoms of its first charge, and has no attraction between electron and hole. Each method's edges are its own highest filled and lowest empty levels of the same cell with nothing added. They can be tail states, and they and the film's own traps can lie on the miscoordinated atoms that a fast quench leaves. U is the level at which a charge gains an electron less that at which it loses one. It is given only at sites where every carrier is on or beside the defect, and the spin on the Re changes in both steps with no bond between anions made or broken, so its mean needn't be the difference of the mean levels. A carrier counts as spread if under about half of it lies in a sphere of 15 atoms' volume. So small a cell can't hold a shallow, hydrogen-like state. A state with no unpaired electron is spin-restricted. Each method has its own state of each charge, which is the lowest that it found, except that one with a spread carrier has to be 0.7 eV lower to count, and one with a carrier trapped elsewhere 0.5 eV. Charges that weren't tried can be lower, as the film itself can trap further carriers. A bond is any contact within 0.45 Å of the covalent radii's sum that no third atom bridges at over 80°. Formation energies have the Fermi level at the method's own valence edge, and exchange atoms with hcp Re and ω-Ti. They leave out what the glass itself gained, where undoing the defect shows a gain. If the Re held all the change, its formal valence would be the charge plus 4. An atom's spin or share is that in its Voronoi cell.", "charges_tried": ["+3", "+2", "+1", "0", "−1"], "site": "4 of 6", "place_angstrom": [8.24, 2.57, 4.84], "bonds_of_the_Ti_that_was_there_in_r2scan": "O at 1.85, O at 1.91, O at 1.96, O at 1.98, O at 1.99, O at 2.02 Å", "the_host_cells_atoms_by_number_of_bonds_in_r2scan": {"O": {"2": 16, "3": 46, "4": 10}, "Ti": {"4": 2, "5": 7, "6": 22, "7": 5}}, "structure_before_relaxing_made_from_the_r2scan_host": {"lattice_angstrom": [[10.589, 0.21, 0.247], [0.209, 10.843, 0.093], [0.248, 0.098, 10.787]], "positions_angstrom": {"O1": [4.36, 4.48, 0.69], "O2": [4.4, 3.55, 3.91], "O3": [6.6, 5.68, 9.8], "O4": [8.26, 1.69, 6.59], "O5": [0.23, 1.23, 9.55], "O6": [7.53, 3.65, 0.26], "O7": [5.27, 7.75, 9.95], "O8": [6.3, 8.4, 4.4], "O9": [2.71, 1.0, 9.96], "O10": [9.65, 1.86, 1.42], "O11": [5.15, 6.38, 3.42], "O12": [9.17, 4.1, 5.79], "O13": [9.73, 1.47, 4.36], "O14": [2.16, 7.64, 7.29], "O15": [6.7, 1.44, 4.33], "O16": [5.92, 8.26, 1.43], "O17": [1.65, 4.91, 0.65], "O18": [1.21, 3.0, 5.16], "O19": [9.97, 8.36, 7.82], "O20": [5.02, 11.01, 8.32], "O21": [1.53, 2.36, 2.55], "O22": [9.52, 4.67, 0.93], "O23": [6.15, 6.33, 6.13], "O24": [5.36, 10.74, 5.59], "O25": [3.48, 8.51, 4.7], "O26": [8.58, 3.46, 3.26], "O27": [1.55, 10.95, 1.4], "O28": [8.72, 2.81, 9.04], "O29": [8.7, 8.13, 2.75], "O30": [2.65, 4.91, 3.05], "O31": [4.94, 8.17, 7.07], "O32": [1.84, 6.01, 9.26], "O33": [10.25, 10.26, 3.14], "O34": [4.23, 5.68, 8.46], "O35": [10.91, 2.48, 7.53], "O36": [5.1, 2.55, 6.89], "O37": [10.17, 9.68, 0.49], "O38": [9.34, 7.13, 9.93], "O39": [0.26, 6.91, 0.8], "O40": [6.67, 3.71, 5.25], "O41": [6.74, 1.2, 0.63], "O42": [2.88, 9.31, 10.65], "O43": [2.73, 1.71, 7.47], "O44": [11.11, 8.79, 5.41], "O45": [5.82, 2.89, 9.52], "O46": [7.45, 5.16, 7.65], "O47": [3.3, 1.69, 4.91], "O48": [8.9, 10.67, 8.82], "O49": [8.42, 9.99, 5.31], "O50": [7.3, 6.3, 1.31], "O51": [4.2, 1.84, 1.37], "O52": [4.95, 10.31, 0.23], "O53": [2.67, 10.22, 6.71], "O54": [0.58, 3.67, 9.79], "O55": [10.02, 5.3, 8.28], "O56": [1.89, 4.13, 7.5], "O57": [6.98, 10.3, 2.7], "O58": [10.8, 6.26, 3.55], "O59": [3.26, 3.32, 9.47], "O60": [7.68, 5.84, 3.73], "O61": [0.97, 5.72, 5.89], "O62": [1.43, 8.18, 2.59], "O63": [10.82, 11.07, 6.74], "O64": [1.62, 10.93, 4.31], "O65": [6.15, 3.85, 2.23], "O66": [8.93, 6.74, 6.02], "O67": [0.88, 9.55, 8.85], "O68": [3.35, 6.85, 1.35], "O69": [7.35, 7.69, 8.48], "O70": [3.64, 5.91, 5.79], "O71": [7.95, 9.17, 10.67], "O72": [3.68, 9.83, 2.31], "Ti73": [6.67, 10.25, 0.93], "Ti74": [4.72, 7.19, 5.14], "Ti75": [4.5, 4.93, 2.55], "Ti76": [3.33, 4.97, 10.17], "Ti77": [9.33, 1.34, 7.91], "Ti78": [10.54, 7.0, 5.12], "Ti79": [0.19, 1.1, 2.45], "Ti80": [3.29, 0.39, 0.86], "Ti81": [7.06, 7.41, 10.6], "Ti82": [7.59, 5.26, 5.56], "Ti83": [10.26, 8.7, 2.05], "Ti84": [9.67, 3.01, 10.75], "Ti85": [5.87, 6.61, 8.03], "Ti86": [2.47, 3.14, 3.86], "Ti87": [4.48, 9.92, 6.96], "Ti88": [1.69, 1.22, 5.97], "Ti89": [2.62, 5.83, 7.33], "Ti90": [1.63, 6.22, 1.99], "Ti91": [4.11, 8.37, 0.59], "Ti92": [1.15, 9.03, 7.07], "Ti93": [7.24, 4.03, 9.18], "Ti94": [2.43, 9.41, 3.56], "Ti95": [5.74, 2.72, 0.76], "Ti96": [8.95, 6.79, 8.0], "Ti97": [1.48, 10.5, 10.35], "Ti98": [6.82, 10.24, 4.49], "Ti99": [10.8, 4.31, 6.84], "Ti100": [9.6, 9.2, 9.55], "Ti101": [10.9, 5.87, 10.48], "Ti102": [1.59, 2.42, 8.87], "Ti103": [5.2, 2.29, 5.07], "Ti104": [4.44, 1.93, 8.4], "Ti105": [7.01, 7.44, 2.92], "Ti106": [10.11, 10.49, 5.02], "Ti107": [7.96, 4.62, 2.05], "Re108": [8.24, 2.57, 4.84]}}, "gap_in_hse06_ev": 4.23, "gap_in_r2scan_ev": 2.96, "levels": [{"charges": "+3/+2", "above_valence_edge_in_hse06_ev": 2.32, "below_conduction_edge_in_hse06_ev": 1.92, "above_valence_edge_in_r2scan_ev": 1.76}, {"charges": "+2/+1", "above_valence_edge_in_hse06_ev": 2.88, "below_conduction_edge_in_hse06_ev": 1.36, "above_valence_edge_in_r2scan_ev": 2.18}, {"charges": "+1/0", "above_valence_edge_in_hse06_ev": 3.15, "below_conduction_edge_in_hse06_ev": 1.08, "above_valence_edge_in_r2scan_ev": 2.5}, {"charges": "0/−1", "above_valence_edge_in_hse06_ev": 3.9, "below_conduction_edge_in_hse06_ev": 0.34, "above_valence_edge_in_r2scan_ev": 2.96}], "vertical_levels": [{"from_charge": "+3", "to_charge": "+2", "above_valence_edge_in_hse06_ev": 3.16, "below_conduction_edge_in_hse06_ev": 1.07}, {"from_charge": "+2", "to_charge": "+3", "above_valence_edge_in_hse06_ev": 1.32, "below_conduction_edge_in_hse06_ev": 2.91}, {"from_charge": "+2", "to_charge": "+1", "above_valence_edge_in_hse06_ev": 3.7, "below_conduction_edge_in_hse06_ev": 0.53}, {"from_charge": "+1", "to_charge": "+2", "above_valence_edge_in_hse06_ev": 1.65, "below_conduction_edge_in_hse06_ev": 2.58}, {"from_charge": "+1", "to_charge": "0", "above_valence_edge_in_hse06_ev": 3.97, "below_conduction_edge_in_hse06_ev": 0.27}, {"from_charge": "0", "to_charge": "+1", "above_valence_edge_in_hse06_ev": 2.24, "below_conduction_edge_in_hse06_ev": 2.0}, {"from_charge": "−1", "to_charge": "0", "above_valence_edge_in_hse06_ev": 3.17, "below_conduction_edge_in_hse06_ev": 1.07}], "u_by_charge_in_hse06_ev": {"+2": 0.56, "+1": 0.27, "0": 0.75}, "states_in_hse06": [{"charge": "+3", "unpaired_electrons": 0, "lowest_of_the_charges_tried_at_fermi_levels": "below 2.32 eV", "formation_energy_in_r2scan_ev": -0.79, "correction_included_in_hse06_ev": 0.57, "bonds_of_the_added_Re": "O at 1.77, O at 1.84, O at 1.85, O at 1.88, O at 1.88, O at 1.90 Å", "unpaired_electrons_tried_in_either_method": [0], "starts": {"HSE06": 1, "r²SCAN": 6}, "largest_force_ev_per_angstrom": 0.019, "relaxed_positions_of_atoms_that_moved_over_0.15_angstrom": {"O4": [8.38, 1.79, 6.55], "O15": [6.84, 1.49, 4.42], "Ti77": [9.43, 1.31, 8.06], "Ti103": [5.09, 2.14, 5.1]}}, {"charge": "+2", "unpaired_electrons": 1, "carriers": "on or beside the defect", "lowest_of_the_charges_tried_at_fermi_levels": "above 2.32 eV and below 2.88 eV", "formation_energy_in_r2scan_ev": 0.97, "correction_included_in_hse06_ev": 0.34, "bonds_of_the_added_Re": "O at 1.75, O at 1.87, O at 1.88, O at 1.94, O at 1.97, O at 1.99 Å", "atoms_with_most_spin": [{"atom": "Re108", "spin": 0.69}], "unpaired_electrons_tried_in_either_method": [1], "starts": {"HSE06": 1, "r²SCAN": 7}, "largest_force_ev_per_angstrom": 0.027, "relaxed_positions_of_atoms_that_moved_over_0.15_angstrom": {"Ti103": [5.1, 2.13, 5.11]}}, {"charge": "+1", "unpaired_electrons": 0, "carriers": "on or beside the defect", "lowest_of_the_charges_tried_at_fermi_levels": "above 2.88 eV and below 3.15 eV", "formation_energy_in_r2scan_ev": 3.16, "correction_included_in_hse06_ev": 0.14, "bonds_of_the_added_Re": "O at 1.73, O at 1.91, O at 1.92, O at 1.98, O at 1.99, O at 2.07 Å", "other_minima": [{"uncorrected_energy_over_this_in_hse06_ev": 0.05, "unpaired_electrons": 2}], "unpaired_electrons_tried_in_either_method": [0, 2], "starts": {"HSE06": 2, "r²SCAN": 10}, "largest_force_ev_per_angstrom": 0.013, "relaxed_positions_of_atoms_that_moved_over_0.15_angstrom": {"O2": [4.39, 3.4, 3.86], "O26": [8.46, 3.31, 3.27], "O38": [9.51, 7.14, 9.88], "O46": [7.39, 5.03, 7.58], "Ti103": [5.11, 2.13, 5.11], "Ti107": [7.89, 4.69, 1.92], "Re108": [8.14, 2.71, 4.86]}}, {"charge": "0", "unpaired_electrons": 3, "carriers": "on or beside the defect", "lowest_of_the_charges_tried_at_fermi_levels": "above 3.15 eV and below 3.90 eV", "formation_energy_in_r2scan_ev": 5.65, "bonds_of_the_added_Re": "O at 1.92, O at 1.98, O at 1.98, O at 1.99, O at 2.01, O at 2.03 Å", "atoms_with_most_spin": [{"atom": "Re108", "spin": 2.0}, {"atom": "Ti107", "spin": 0.12, "from_the_added_atom_angstrom": 3.5, "bonds": "O at 1.74, O at 1.93, O at 1.96, O at 1.99, O at 2.07, O at 2.11 Å"}, {"atom": "O13", "spin": 0.1, "from_the_added_atom_angstrom": 2.0, "bonds": "Ti at 1.91, Ti at 1.96, Re at 1.98 Å"}, {"atom": "O40", "spin": 0.1, "from_the_added_atom_angstrom": 2.0, "bonds": "Ti at 1.84, Re at 1.99, Ti at 2.10 Å"}], "other_minima": [{"uncorrected_energy_over_this_in_hse06_ev": 0.09, "unpaired_electrons": 1}], "unpaired_electrons_tried_in_either_method": [1, 3], "starts": {"HSE06": 2, "r²SCAN": 9}, "largest_force_ev_per_angstrom": 0.02}, {"charge": "−1", "unpaired_electrons": 0, "carriers": "on or beside the defect", "lowest_of_the_charges_tried_at_fermi_levels": "above 3.90 eV", "formation_energy_in_r2scan_ev": 8.61, "correction_included_in_hse06_ev": -0.08, "bonds_of_the_added_Re": "O at 1.89, O at 1.90, O at 1.94, O at 2.04, O at 2.08, O at 2.10 Å", "other_minima": [{"uncorrected_energy_over_this_in_hse06_ev": -0.49, "unpaired_electrons": 4, "carriers": "some trapped elsewhere in the film"}, {"uncorrected_energy_over_this_in_hse06_ev": -0.49, "unpaired_electrons": 2, "carriers": "some trapped elsewhere in the film"}], "unpaired_electrons_tried_in_either_method": [0, 2, 4], "starts": {"HSE06": 3, "r²SCAN": 13}, "largest_force_ev_per_angstrom": 0.029, "relaxed_positions_of_atoms_that_moved_over_0.15_angstrom": {"O2": [4.35, 3.42, 3.79], "O12": [9.4, 4.11, 5.69], "O38": [9.55, 7.19, 9.88], "O40": [6.45, 3.68, 5.14], "O46": [7.33, 4.89, 7.56], "O68": [3.31, 6.98, 1.5], "Ti82": [7.71, 5.07, 5.58], "Ti85": [5.9, 6.49, 7.91], "Re108": [8.09, 2.76, 4.9]}}]}